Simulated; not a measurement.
{"formula": "NiTiO3", "space_group": "R-3", "property": "the band gap in the modified Becke–Johnson potential, a semilocal stand-in for a hybrid", "method": {"name": "the mBJ potential, starting from the crystal as relaxed in r²SCAN+U (U = 2.4 eV on Ni and 1.4 eV on Ti)", "program": "VASP 6.6.1", "run_in": "mBJ", "in_general": "Tran and Blaha's potential (2009) is made for gaps. It is self-consistent on the ground state's structure and magnetic order, without spin–orbit coupling. In our tests against measured gaps, it erred by 0.2 eV without bias for 29 common s–p semiconductors, where r²SCAN was 0.55 too low. mBJ averaged 0.7 too low for wide-gap insulators, 0.4 for empty d shells and 1.3 for copper(I). Open d shells can be far off. VASP gives the potential and its levels, and our own scripts find the band edges.", "caveats": ["The authors of mBJ fitted its two parameters to the measured band gaps of 23 solids, and this crystal may have been among them."]}, "values": {"band_gap_in_mBJ_in_eV": 3.27, "excess_of_the_least_direct_gap_over_the_band_gap_in_mBJ_in_eV": 0.03}, "structure": {"cell": {"a": 5.042, "c": 13.797}, "sites": [["Ni", "6c", 0, 0, 0.1496], ["Ti", "6c", 0, 0, 0.356], ["O", "18f", 0.0157, 0.7015, 0.2533]], "relaxed_in": "r²SCAN+U (U = 2.4 eV on Ni and 1.4 eV on Ti)", "starting_structure": "a measured one from the Crystallography Open Database"}, "notes_on_the_results": {"notes": ["Band gap in mBJ, by VASP, on the structure and in the magnetic order that r²SCAN+U gave: 3.27 eV, indirect. The least direct gap is 3.30 eV. That is in the zone of the magnetic cell, which is twice as large as the crystal's primitive cell and folds its bands.", "The potential's strength c, which follows from the cell's mean of |∇ρ|/ρ, is 1.43. Becke and Johnson's own potential has c = 1.", "Band gap in r²SCAN+U itself, by our DFT code in the ground state: 3.27 eV, direct.", "Moments within atomic spheres in mBJ: Ni 1.77 μB (r²SCAN+U has 1.69)."]}, "run_times": {"this_calculation": ["VASP, mBJ ground state and band-edge search, including its r²SCAN start (20 atoms, 49 k-points, spin-polarised): 53 min on 16 vCPUs (AMD EPYC)."]}}